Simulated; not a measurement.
{"series": "Core levels of the products of the adsorption of C4F6 on bare silicides and aluminides", "what_changes": "the compound", "about": "These values are gathered from the members' own records, and the series may have further members that aren't given here. A pair of members is compared in the methods that have both. The methods disagree on it if two put it in opposite orders, each by more than any stated margin, and it's otherwise too close to tell if one is within that margin. Signs are counted likewise. A percentage is null where the mean size is within the margin. Agreement between methods doesn't show that they're right.", "quantities": [{"quantity": "F 1s binding energy from the Fermi level, in eV", "methods_and_checks": ["Plane-wave PAW DFT in VASP 6.6.1, as the difference of total energies with and without a core hole, corrected on a surface for the hole's periodic images. Each functional takes the same structure, which r²SCAN+rVV10 in our DFT code relaxed, mostly from a learned potential's proposal. Each element's binding energies are tied to one measured line, so the functionals' agreement on their size shows little, and it's their changes between members that test them. The runs have a frozen core, and on our test molecules r²SCAN's 2p shifts of Al, Si, P and S were on average 6 to 7% larger than all-electron PySCF's, by up to 0.6 eV, and some metals' were off by as large a share or more. A small shift whose initial- and final-state parts nearly cancel can be off by a larger one. A member with unlike atoms of an element gives the sort that its note names. Unless the quantity names an element, that atom can be of another element from one member to the next, as the one that binds comes first. Outside metals each face has its own zero, its vacuum level, so a change of binding energy between faces includes that of their potentials, and spectra wouldn't show it as it stands. Members can differ in their site and coverage, and their own records have the known errors."], "members": [{"member": "bare C54-TiSi₂(001)", "note": "1s of F, bonded to Ti of the surface; its sort is unchecked against measurements", "r²SCAN": 683.54, "RPBE": 683.5, "PBEsol": 683.62}, {"member": "bare CoSi₂(111), ending in a Si–Co–Si trilayer", "note": "1s of F, bonded to Si of the surface; its sort is unchecked against measurements", "r²SCAN": 684.5, "RPBE": 684.5, "PBEsol": 684.57}, {"member": "bare NiSi(010), in the setting Pnma, whose b is the shortest axis", "note": "1s of F, bonded to Si of the surface; its sort is unchecked against measurements", "r²SCAN": 684.97, "RPBE": 684.91, "PBEsol": 684.99}, {"member": "bare NiAl(110)", "note": "1s of F, bonded to 2 Al of the surface; its sort is unchecked against measurements", "r²SCAN": 684.94, "RPBE": 684.86, "PBEsol": 684.96}, {"member": "bare RuAl(110)", "note": "1s of F, bonded to Al and Ru of the surface; its sort is unchecked against measurements", "r²SCAN": 684.22, "RPBE": 684.15, "PBEsol": 684.26}], "agreement": {"margin": 0.1, "all methods": {"on_each_member's_sign": {"agree": 5, "disagree": 0}, "on_each_pair's_order": {"agree": 9, "disagree": 0, "too_close_to_tell": 1}}, "RPBE against r²SCAN": {"on_each_member's_sign": {"agree": 5, "disagree": 0}, "on_each_pair's_order": {"agree": 9, "disagree": 0, "too_close_to_tell": 1}, "mean_difference": -0.05, "mean_absolute_difference_as_percent_of_the_mean_size": 0.0, "mean_absolute_difference_in_changes_between_members_as_percent_of_their_mean_size": 5.3}, "PBEsol against r²SCAN": {"on_each_member's_sign": {"agree": 5, "disagree": 0}, "on_each_pair's_order": {"agree": 9, "disagree": 0, "too_close_to_tell": 1}, "mean_difference": 0.046, "mean_absolute_difference_as_percent_of_the_mean_size": 0.0, "mean_absolute_difference_in_changes_between_members_as_percent_of_their_mean_size": 4.7}}}, {"quantity": "shift from free C4F6's F bonded to C, in eV", "methods_and_checks": ["Plane-wave PAW DFT in VASP 6.6.1, as the difference of total energies with and without a core hole, corrected on a surface for the hole's periodic images. Each functional takes the same structure, which r²SCAN+rVV10 in our DFT code relaxed, mostly from a learned potential's proposal. Each element's binding energies are tied to one measured line, so the functionals' agreement on their size shows little, and it's their changes between members that test them. The runs have a frozen core, and on our test molecules r²SCAN's 2p shifts of Al, Si, P and S were on average 6 to 7% larger than all-electron PySCF's, by up to 0.6 eV, and some metals' were off by as large a share or more. A small shift whose initial- and final-state parts nearly cancel can be off by a larger one. A member with unlike atoms of an element gives the sort that its note names. Unless the quantity names an element, that atom can be of another element from one member to the next, as the one that binds comes first. Outside metals each face has its own zero, its vacuum level, so a change of binding energy between faces includes that of their potentials, and spectra wouldn't show it as it stands. Members can differ in their site and coverage, and their own records have the known errors."], "members": [{"member": "bare C54-TiSi₂(001)", "note": "1s of F, bonded to Ti of the surface; counted from free C4F6's F bonded to C (the mean of 4 such atoms, at 694.78 eV in r²SCAN); its sort is unchecked against measurements", "r²SCAN": -7.48, "RPBE": -7.41, "PBEsol": -7.3}, {"member": "bare CoSi₂(111), ending in a Si–Co–Si trilayer", "note": "1s of F, bonded to Si of the surface; counted from free C4F6's F bonded to C (the mean of 4 such atoms, at 694.78 eV in r²SCAN); its sort is unchecked against measurements", "r²SCAN": -4.98, "RPBE": -5.01, "PBEsol": -4.99}, {"member": "bare NiSi(010), in the setting Pnma, whose b is the shortest axis", "note": "1s of F, bonded to Si of the surface; counted from free C4F6's F bonded to C (the mean of 4 such atoms, at 694.78 eV in r²SCAN); its sort is unchecked against measurements", "r²SCAN": -5.09, "RPBE": -5.12, "PBEsol": -5.04}, {"member": "bare NiAl(110)", "note": "1s of F, bonded to 2 Al of the surface; counted from free C4F6's F bonded to C (the mean of 4 such atoms, at 694.78 eV in r²SCAN); its sort is unchecked against measurements", "r²SCAN": -5.01, "RPBE": -5.09, "PBEsol": -4.99}, {"member": "bare RuAl(110)", "note": "1s of F, bonded to Al and Ru of the surface; counted from free C4F6's F bonded to C (the mean of 4 such atoms, at 694.78 eV in r²SCAN); its sort is unchecked against measurements", "r²SCAN": -5.81, "RPBE": -5.84, "PBEsol": -5.7}], "agreement": {"margin": 0.1, "all methods": {"on_each_member's_sign": {"agree": 5, "disagree": 0}, "on_each_pair's_order": {"agree": 7, "disagree": 0, "too_close_to_tell": 3}}, "RPBE against r²SCAN": {"on_each_member's_sign": {"agree": 5, "disagree": 0}, "on_each_pair's_order": {"agree": 8, "disagree": 0, "too_close_to_tell": 2}, "mean_difference": -0.02, "mean_absolute_difference_as_percent_of_the_mean_size": 0.8, "mean_absolute_difference_in_changes_between_members_as_percent_of_their_mean_size": 5.2}, "PBEsol against r²SCAN": {"on_each_member's_sign": {"agree": 5, "disagree": 0}, "on_each_pair's_order": {"agree": 7, "disagree": 0, "too_close_to_tell": 3}, "mean_difference": 0.07, "mean_absolute_difference_as_percent_of_the_mean_size": 1.3, "mean_absolute_difference_in_changes_between_members_as_percent_of_their_mean_size": 8.1}}}, {"quantity": "C 1s binding energy from the Fermi level, in eV", "methods_and_checks": ["Plane-wave PAW DFT in VASP 6.6.1, as the difference of total energies with and without a core hole, corrected on a surface for the hole's periodic images. Each functional takes the same structure, which r²SCAN+rVV10 in our DFT code relaxed, mostly from a learned potential's proposal. Each element's binding energies are tied to one measured line, so the functionals' agreement on their size shows little, and it's their changes between members that test them. The runs have a frozen core, and on our test molecules r²SCAN's 2p shifts of Al, Si, P and S were on average 6 to 7% larger than all-electron PySCF's, by up to 0.6 eV, and some metals' were off by as large a share or more. A small shift whose initial- and final-state parts nearly cancel can be off by a larger one. A member with unlike atoms of an element gives the sort that its note names. Unless the quantity names an element, that atom can be of another element from one member to the next, as the one that binds comes first. Outside metals each face has its own zero, its vacuum level, so a change of binding energy between faces includes that of their potentials, and spectra wouldn't show it as it stands. Members can differ in their site and coverage, and their own records have the known errors."], "members": [{"member": "bare C54-TiSi₂(001)", "note": "1s of C in C4F3, bonded to 2 C, and to Si and Ti of the surface; its sort is unchecked against measurements", "r²SCAN": 283.59, "RPBE": 283.6, "PBEsol": 283.78}, {"member": "bare CoSi₂(111), ending in a Si–Co–Si trilayer", "note": "1s of C in C4F5, bonded to 2 C, and to Co of the surface; its sort is unchecked against measurements", "r²SCAN": 283.08, "RPBE": 283.15, "PBEsol": 283.36}, {"member": "bare NiSi(010), in the setting Pnma, whose b is the shortest axis", "note": "1s of C in C4F5, bonded to 2 C, and to Ni of the surface; its sort is unchecked against measurements", "r²SCAN": 283.1, "RPBE": 283.15, "PBEsol": 283.35}, {"member": "bare NiAl(110)", "note": "1s of C in C4F4, bonded to F and C, and to Ni and Al of the surface; its sort is unchecked against measurements", "r²SCAN": 285.53, "RPBE": 285.48, "PBEsol": 285.66}, {"member": "bare RuAl(110)", "note": "1s of C in C4F3, bonded to C, and to 2 Ru and Al of the surface; its sort is unchecked against measurements", "r²SCAN": 283.26, "RPBE": 283.34, "PBEsol": 283.55}]}, {"quantity": "shift from free C4F6's C bonded to 2 C and F, in eV", "methods_and_checks": ["Plane-wave PAW DFT in VASP 6.6.1, as the difference of total energies with and without a core hole, corrected on a surface for the hole's periodic images. Each functional takes the same structure, which r²SCAN+rVV10 in our DFT code relaxed, mostly from a learned potential's proposal. Each element's binding energies are tied to one measured line, so the functionals' agreement on their size shows little, and it's their changes between members that test them. The runs have a frozen core, and on our test molecules r²SCAN's 2p shifts of Al, Si, P and S were on average 6 to 7% larger than all-electron PySCF's, by up to 0.6 eV, and some metals' were off by as large a share or more. A small shift whose initial- and final-state parts nearly cancel can be off by a larger one. A member with unlike atoms of an element gives the sort that its note names. Unless the quantity names an element, that atom can be of another element from one member to the next, as the one that binds comes first. Outside metals each face has its own zero, its vacuum level, so a change of binding energy between faces includes that of their potentials, and spectra wouldn't show it as it stands. Members can differ in their site and coverage, and their own records have the known errors."], "members": [{"member": "bare C54-TiSi₂(001)", "note": "1s of C in C4F3, bonded to 2 C, and to Si and Ti of the surface; counted from free C4F6's C bonded to 2 C and F; its sort is unchecked against measurements", "r²SCAN": -6.82, "RPBE": -6.59, "PBEsol": -6.48}, {"member": "bare CoSi₂(111), ending in a Si–Co–Si trilayer", "note": "1s of C in C4F5, bonded to 2 C, and to Co of the surface; counted from free C4F6's C bonded to 2 C and F; its sort is unchecked against measurements", "r²SCAN": -5.79, "RPBE": -5.64, "PBEsol": -5.54}, {"member": "bare NiSi(010), in the setting Pnma, whose b is the shortest axis", "note": "1s of C in C4F5, bonded to 2 C, and to Ni of the surface; counted from free C4F6's C bonded to 2 C and F; its sort is unchecked against measurements", "r²SCAN": -6.35, "RPBE": -6.16, "PBEsol": -6.02}, {"member": "bare NiAl(110)", "note": "1s of C in C4F4, bonded to 2 C, and to Ni and Al of the surface; counted from free C4F6's C bonded to 2 C and F; its sort is unchecked against measurements", "r²SCAN": -5.18, "RPBE": -5.08, "PBEsol": -4.96}, {"member": "bare RuAl(110)", "note": "1s of C in C4F3, bonded to 2 C, and to Ru of the surface; counted from free C4F6's C bonded to 2 C and F; its sort is unchecked against measurements", "r²SCAN": -5.13, "RPBE": -5.0, "PBEsol": -4.86}], "agreement": {"margin": 0.1, "all methods": {"on_each_member's_sign": {"agree": 5, "disagree": 0}, "on_each_pair's_order": {"agree": 9, "disagree": 0, "too_close_to_tell": 1}}, "RPBE against r²SCAN": {"on_each_member's_sign": {"agree": 5, "disagree": 0}, "on_each_pair's_order": {"agree": 9, "disagree": 0, "too_close_to_tell": 1}, "mean_difference": 0.16, "mean_absolute_difference_as_percent_of_the_mean_size": 2.7, "mean_absolute_difference_in_changes_between_members_as_percent_of_their_mean_size": 7.0}, "PBEsol against r²SCAN": {"on_each_member's_sign": {"agree": 5, "disagree": 0}, "on_each_pair's_order": {"agree": 9, "disagree": 0, "too_close_to_tell": 1}, "mean_difference": 0.282, "mean_absolute_difference_as_percent_of_the_mean_size": 4.8, "mean_absolute_difference_in_changes_between_members_as_percent_of_their_mean_size": 7.0}}}, {"quantity": "shift from free C4F6's C bonded to 2 F and C, in eV", "methods_and_checks": ["Plane-wave PAW DFT in VASP 6.6.1, as the difference of total energies with and without a core hole, corrected on a surface for the hole's periodic images. Each functional takes the same structure, which r²SCAN+rVV10 in our DFT code relaxed, mostly from a learned potential's proposal. Each element's binding energies are tied to one measured line, so the functionals' agreement on their size shows little, and it's their changes between members that test them. The runs have a frozen core, and on our test molecules r²SCAN's 2p shifts of Al, Si, P and S were on average 6 to 7% larger than all-electron PySCF's, by up to 0.6 eV, and some metals' were off by as large a share or more. A small shift whose initial- and final-state parts nearly cancel can be off by a larger one. A member with unlike atoms of an element gives the sort that its note names. Unless the quantity names an element, that atom can be of another element from one member to the next, as the one that binds comes first. Outside metals each face has its own zero, its vacuum level, so a change of binding energy between faces includes that of their potentials, and spectra wouldn't show it as it stands. Members can differ in their site and coverage, and their own records have the known errors."], "members": [{"member": "bare C54-TiSi₂(001)", "note": "1s of C in C4F3, bonded to F and C, and to Si and Ti of the surface; counted from free C4F6's C bonded to 2 F and C; its sort is unchecked against measurements", "r²SCAN": -7.09, "RPBE": -6.85, "PBEsol": -6.72}, {"member": "bare CoSi₂(111), ending in a Si–Co–Si trilayer", "note": "1s of C in C4F5, bonded to 2 F and C, and to Si of the surface; counted from free C4F6's C bonded to 2 F and C; its sort is unchecked against measurements", "r²SCAN": -3.48, "RPBE": -3.41, "PBEsol": -3.39}, {"member": "bare NiSi(010), in the setting Pnma, whose b is the shortest axis", "note": "1s of C in C4F5, bonded to 2 F and C, and to Si of the surface; counted from free C4F6's C bonded to 2 F and C; its sort is unchecked against measurements", "r²SCAN": -3.72, "RPBE": -3.62, "PBEsol": -3.53}, {"member": "bare NiAl(110)", "note": "1s of C in C4F4, bonded to F and C, and to Ni and Al of the surface; counted from free C4F6's C bonded to 2 F and C; its sort is unchecked against measurements", "r²SCAN": -5.74, "RPBE": -5.62, "PBEsol": -5.5}, {"member": "bare RuAl(110)", "note": "1s of C in C4F3, bonded to C, and to 2 Ru and Al of the surface; counted from free C4F6's C bonded to 2 F and C; its sort is unchecked against measurements", "r²SCAN": -8.09, "RPBE": -7.8, "PBEsol": -7.62}], "agreement": {"margin": 0.1, "all methods": {"on_each_member's_sign": {"agree": 5, "disagree": 0}, "on_each_pair's_order": {"agree": 10, "disagree": 0}}, "RPBE against r²SCAN": {"on_each_member's_sign": {"agree": 5, "disagree": 0}, "on_each_pair's_order": {"agree": 10, "disagree": 0}, "mean_difference": 0.164, "mean_absolute_difference_as_percent_of_the_mean_size": 2.9, "mean_absolute_difference_in_changes_between_members_as_percent_of_their_mean_size": 4.6}, "PBEsol against r²SCAN": {"on_each_member's_sign": {"agree": 5, "disagree": 0}, "on_each_pair's_order": {"agree": 10, "disagree": 0}, "mean_difference": 0.272, "mean_absolute_difference_as_percent_of_the_mean_size": 4.8, "mean_absolute_difference_in_changes_between_members_as_percent_of_their_mean_size": 7.5}}}, {"quantity": "shift from the substrate's own line, of a surface atom that the species has changed, in eV", "methods_and_checks": ["Plane-wave PAW DFT in VASP 6.6.1, as the difference of total energies with and without a core hole, corrected on a surface for the hole's periodic images. Each functional takes the same structure, which r²SCAN+rVV10 in our DFT code relaxed, mostly from a learned potential's proposal. Each element's binding energies are tied to one measured line, so the functionals' agreement on their size shows little, and it's their changes between members that test them. The runs have a frozen core, and on our test molecules r²SCAN's 2p shifts of Al, Si, P and S were on average 6 to 7% larger than all-electron PySCF's, by up to 0.6 eV, and some metals' were off by as large a share or more. A small shift whose initial- and final-state parts nearly cancel can be off by a larger one. A member with unlike atoms of an element gives the sort that its note names. Unless the quantity names an element, that atom can be of another element from one member to the next, as the one that binds comes first. Outside metals each face has its own zero, its vacuum level, so a change of binding energy between faces includes that of their potentials, and spectra wouldn't show it as it stands. Members can differ in their site and coverage, and their own records have the known errors."], "members": [{"member": "bare C54-TiSi₂(001)", "note": "2p3/2 of surface Ti bonded to 8 Si, and to F of the species; its sort is unchecked against measurements", "r²SCAN": 1.11, "RPBE": 1.04, "PBEsol": 1.04}, {"member": "bare CoSi₂(111), ending in a Si–Co–Si trilayer", "note": "2p3/2 of surface Co bonded to 7 Si, and to C of the species; its sort is unchecked against measurements", "r²SCAN": 0.11, "RPBE": 0.09, "PBEsol": 0.09}, {"member": "bare NiSi(010), in the setting Pnma, whose b is the shortest axis", "note": "2p3/2 of surface Ni bonded to 4 Si, and to C of the species; its sort is unchecked against measurements", "r²SCAN": -0.47, "RPBE": -0.46, "PBEsol": -0.46}, {"member": "bare NiAl(110)", "note": "2p3/2 of surface Al bonded to 6 Ni and 2 Al, and to F of the species; the mean of 1 at 0.18 and 1 at 0.42 in r²SCAN; its sort is unchecked against measurements", "r²SCAN": 0.3, "RPBE": 0.29, "PBEsol": 0.28}, {"member": "bare RuAl(110)", "note": "3d5/2 of surface Ru bonded to 6 Al and 4 Ru, and to C of the species; its sort is unchecked against measurements", "r²SCAN": 0.54, "RPBE": 0.5, "PBEsol": 0.48}], "agreement": {"margin": 0.1, "all methods": {"on_each_member's_sign": {"agree": 4, "disagree": 0, "too_close_to_tell": 1}, "on_each_pair's_order": {"agree": 10, "disagree": 0}}, "RPBE against r²SCAN": {"on_each_member's_sign": {"agree": 4, "disagree": 0, "too_close_to_tell": 1}, "on_each_pair's_order": {"agree": 10, "disagree": 0}, "mean_difference": -0.026, "mean_absolute_difference_as_percent_of_the_mean_size": 5.9, "mean_absolute_difference_in_changes_between_members_as_percent_of_their_mean_size": 5.3}, "PBEsol against r²SCAN": {"on_each_member's_sign": {"agree": 4, "disagree": 0, "too_close_to_tell": 1}, "on_each_pair's_order": {"agree": 10, "disagree": 0}, "mean_difference": -0.032, "mean_absolute_difference_as_percent_of_the_mean_size": 7.1, "mean_absolute_difference_in_changes_between_members_as_percent_of_their_mean_size": 5.6}}}]}